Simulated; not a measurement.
{"formula": "LiCrGe2O6", "space_group": "P2_1/c", "property": "the elastic constants, and the bulk, shear and Young's moduli", "method": {"name": "small strains, starting from the crystal as relaxed in RPBE", "program": "our DFT code", "run_in": "RPBE", "as_run": ["Our DFT code strained the relaxed crystal, in RPBE."], "in_general": "The cell is strained slightly along each independent direction, its atoms are relaxed, and the elastic constants are read from the stresses, in the ground state's own method and magnetic order. The moduli are Hill's means for a dense polycrystal at 0 K. They say how a perfect crystal gives at first, and nothing of when it yields or breaks. Our DFT code, VASP or ABINIT gives the forces and stresses, and our own scripts fit the constants to them. Outside our DFT code they also relax the atoms, and they correct VASP's stress for its cutoff."}, "notes": ["Our DFT code strained the relaxed crystal, in RPBE."], "values": {"bulk_modulus_in_GPa": 87, "shear_modulus_in_GPa": 54, "Young's_modulus_in_GPa": 134}, "structure": {"cell": {"a": 9.755, "b": 8.927, "c": 5.488, "beta": 102.76}, "sites": [["Li", "4e", 0.2476, 0.0073, 0.4695], ["Cr", "4e", 0.2491, 0.6566, 0.4649], ["Ge", "4e", 0.0513, 0.1584, 0.8224], ["Ge", "4e", 0.4535, 0.1568, 0.2209], ["O", "4e", 0.1101, 0.1911, 0.1521], ["O", "4e", 0.1338, 0.5052, 0.2499], ["O", "4e", 0.1389, 0.6668, 0.7462], ["O", "4e", 0.3573, 0.6671, 0.1896], ["O", "4e", 0.3833, 0.2078, 0.4867], ["O", "4e", 0.385, 0.5244, 0.6703]], "relaxed_in": "RPBE", "starting_structure": "a measured one from the Crystallography Open Database"}, "notes_on_the_results": {"notes": ["Elastic constants in GPa (atoms relaxed under strains of about 1%, x along a and y in the plane of a and b): C₁₁ = 170, C₁₂ = 67.9, C₁₃ = 51.8, C₂₂ = 149, C₂₃ = 46.5, C₃₃ = 141, C₄₄ = 54.3, C₅₅ = 58.9, C₆₆ = 61.7, C₁₅ = 2.3, C₂₅ = −2.8, C₃₅ = −13.7, C₄₆ = −0.4.", "A polycrystal, by Hill's mean: bulk modulus 87.1 GPa, shear modulus 53.9 GPa, Young's modulus 134 GPa, Poisson's ratio 0.24."]}, "run_times": {"this_calculation": ["Our DFT code, RPBE relaxation in a fixed cell for the elastic constants, 9 runs (40 atoms, 54 k-points, spin-polarised): from 41 s to 1.9 min (both of those: 6 steps) on 16 vCPUs, summing to 10 min."]}}